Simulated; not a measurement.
{"title": "A matched pair for the selective deposition of Ru: Ru(EtCp)₂, with BuCHCH₂ as the inhibitor, on Cu(111) and on SiOCH", "precursor": "Ru(EtCp)₂ [bis(ethylcyclopentadienyl)ruthenium]", "inhibitor": "BuCHCH₂ [1-hexene]", "series": ["Selective deposition: Ru(EtCp)₂ [bis(ethylcyclopentadienyl)ruthenium], after each inhibitor, on two surfaces. The first is bare Cu(111), and the second is methylated amorphous SiO₂ (a model of SiOCH), with 2.8 Si–CH₃ and 1.4 OH per nm²"], "method": "Plane-wave PAW DFT, on periodic slabs. Learned potentials quenched any glass and proposed the poses and paths, and r²SCAN+rVV10 refined the lowest, so it gives the structures, bond lengths and charges. The other functionals' energies are single points on those structures, with hybrids only where the slab has a gap. A lower pose or path may exist, and only a few sorts of first reaction were searched. On a layer those were up to three sorts at what is left of the surface, and one attack on the inhibitor.", "known_errors": "Such calculations failed our test of whether they predict a measured selectivity. A kinetic rule, which we fixed beforehand, turned their energies into a call of growth on one surface, on the other, or with no selectivity. It was right for 22 of 50 published cases (44%), where always saying “no selectivity” is right for 25. Of the 25 selective cases it got 6 and had 3 backwards, and it called 9 of the other 25 selective. Where all the functionals agreed it was right for 19 of 38. On 24 further cases it got 11, as does that same guess. This tests the slabs, the energies and that rule together, and says nothing of any one energy's accuracy. The simpler comparisons of rates that are given here weren't tested themselves, and neither they nor the methods' agreement should be read as a forecast of whether or where a film grows. Each surface is one small, ideal patch, which is taken to stay as it is. A rate is that of the most reactive site that was found, however scarce, so a face with few such sites can seem as reactive as one with many. Steps, grain boundaries, dirt, later reactions, the precursor's decomposition in the gas and the growth of nuclei are left out, so a ratio of first steps' rates isn't a film's selectivity. This method's transition states missed our check against measurements: r²SCAN+rVV10 put 18 of 19, mostly of small molecules on silicon and metals, lower against the gas than experiments do, and was off by 0.38 eV on average (76% of their mean size, or 3.7 decades in a rate at 250 °C), and rev-vdW-DF2 by 0.30 eV (59%). A second check judged r²SCAN+rVV10's mean errors by pass marks that we fixed beforehand. Its measurements are mostly of small molecules, and its desorptions mostly of weakly bound ones, near 200 K. The 55 free-energy barriers to desorption from metals were 22% off, mostly too high, which passes, but is no better than guessing one value for all (rev-vdW-DF2 was 30% off, mostly too low, and misses). Without Au and Ag r²SCAN+rVV10's error is 32%, which would miss. The 31 on bare oxides and graphite were 18% off, which passes (rev-vdW-DF2 was 29% off, and misses). The 20 prefactors of desorption were 1.5 decades off, mostly too high, which only just passes, but is no better than guessing one value for all. The 16 free-energy barriers to a first reaction on metals were 26% off, mostly too low, which misses (rev-vdW-DF2 was 26% off, mostly too low, and misses). The 14 free-energy barriers to a layer's decomposition on metals were 51% off, mostly too high, which misses, and is no better than guessing one value for all (rev-vdW-DF2 was 50% off, and misses). The worst was four times too high, in a perfect layer that left its fragments no free site, and 3 more layers gave no value. The 10 chances that a precursor reacts at a collision were 4.2 decades off, too high in 8, which misses, and is no better than guessing one value for all (rev-vdW-DF2 was 4.0 decades off, too high in 8, and misses). About half of those references are our estimates from the dose that saturates a face, whereas the calculation is for its best site. The 12 chances that H₂ or CH₄ reacts at a collision with a metal were 1.6 decades off, too high in 12, which passes (rev-vdW-DF2 was 1.0 decades off, too high in 10, and passes). The 43 full layers' densities were 27% off, which misses. On metals the outcome was right for 42 of 43 molecules that react on heating, and 18 of 27 that leave whole, which misses. Another 5 of its slowest cases hadn't ended. No rate was checked for a precursor of Mo, Ru or Hf, on a native oxide, or for any precursor on a layer. The SiOCH slab may not be in its lowest form. ", "definitions": "Energies are electronic ones, in eV, with no zero-point term. A binding energy, a top and a reaction energy count from the surface and the molecule apart, and are negative where they lie lower. A reaction's top is its highest saddle, or what stands in for one, and its products may lie higher still. Its barrier is that top above the whole molecule's bound state, as it's given. No barrier was searched between that state and the gas or a path's start, so the desorption barrier is taken as the binding's size. A reaction's values are those of the site where its path was followed, and its product may lie lower at another. A table of the fastest reaction's rates takes each method's own fastest at each temperature. But on a layer each reaction's way in from the gas was followed too, and gives the top where it's the harder step. A star marks what is bound to the surface, and ·H a molecule or ligand that has taken up a hydrogen.", "rates": {"about": "Rates are by transition-state theory, from each named method's energies on r²SCAN+rVV10's structures, with a value for each temperature. The spread is the range of the methods' logarithms. rev-vdW-DF2 and optB88-vdW are close kin, so their agreement shows little. Gases are ideal, with their translation, rigid rotation, symmetry number and spin. Calculated vibrations are r²SCAN+rVV10's harmonic ones, of the whole molecule and of the surface's light atoms that it engages. A small imaginary one counts as real, and any under 50 cm⁻¹ is raised to that. Estimated vibrations come from a rule of ours, which turns a gas's rigid motions into soft vibrations and is fitted to calculated ones, so their prefactors are only typical ones. On 919 calculated states, most of them outside that fit, it misses the free energy's thermal part by 12% on average (about 13-fold in a rate at 280 °C), and by far more with bulky ligands, so it's shifted to match a like calculated state where there is one. For a bulky precursor that is bonded or reacting on an insulator's layer, that shift instead comes from fits of ours to how tightly its structure is held, made on about 4,000 calculated states. With each face left out in turn, they miss those states' thermal part by 5% on average (about threefold in a rate at 250 °C). They're less sure in the most crowded states, and at a top that is no saddle. On a conductor's layer the same fits are used, and are less sure, since they were made on insulators. They're corrected there by half of their mean miss on the clean face, for that precursor or else for others. Every site is taken to cover 0.2 nm², to match the calculated one, to ignore its neighbours and to trap each molecule that strikes it while it's empty. Desorption follows from that by detailed balance. “At once” marks a constant over kT/h, about 10¹³ s⁻¹, where this theory fails and no spread is given. A reaction's rate is how fast an unreacted site is converted for good, if that were its only reaction. A product can fall back until its by-product leaves, or until a further step uses it up, which is assumed to take a second. Only the time that a site spends unreacted is counted, so a rate can exceed that step's. An H atom that splits off an arriving molecule on a metal is assumed not to return. The rate includes the wait for a molecule, so it can't exceed the collisions, and methods that all reach that limit may still differ on the barrier. Tunnelling, other conformers and a weakly bound molecule's free gliding are left out, so the spread isn't the whole error. These are single steps on an ideal face, and not rates of growth.", "celsius": [150, 250, 350], "pressures_Pa": {"precursor": 10, "inhibitor": 100}}, "surfaces": {"Cu(111)": {"is": "bare Cu(111)", "work_function_eV": {"r²SCAN+rVV10": 4.93}}, "SiOCH": {"is": "methylated amorphous SiO₂ (a model of SiOCH), with 2.8 Si–CH₃ and 1.4 OH per nm²", "note": "This is one patch of 1.5 nm² of one glass, whose sites differ from each other and from other patches'. It has strained small rings, and hollows about 5 Å deep. Its methyls are all on top, where a real low-k film also has them inside, and often pores.", "slab's_band_edges_from_the_vacuum_eV": {"r²SCAN+rVV10": {"highest_filled": -7.73, "lowest_empty": -1.43}, "HSE06-D3(BJ)": {"highest_filled": -8.57, "lowest_empty": -1.24}}}}, "precursor_on_the_clean_surfaces": {"Cu(111)": {"cell": "0.88 nm², 64 atoms before the gas, 4×4 k-points and 510 eV", "whole_molecule": {"held_by": "no bond or hydrogen bond, going by distances", "shortest_distances_Å": {"its H to the face's Cu": 2.29}, "bader_charge_of_the_bound_molecule_e": -0.06, "binding_energy_eV": {"r²SCAN+rVV10": -1.11, "rev-vdW-DF2": -0.88, "optB88-vdW": -1.16, "spread": "0.28 eV (25%)"}, "vibrations": "calculated", "desorption": {"log10_prefactor_per_second_at_250_C": 16.8, "log10_rate_constant_per_second": {"r²SCAN+rVV10": [4.1, 6.6, 8.2], "rev-vdW-DF2": [6.8, 8.8, 10.0], "optB88-vdW": [3.6, 6.1, 7.8], "spread": [3.2, 2.7, 2.2]}}}, "fastest_reaction_by_r²SCAN+rVV10_at_250_C": {"equation": "Ru(EtCp)₂ → C₁₄H₁₇Ru* + H*, by C–H scission", "doubts": ["Some of these results are doubtful; see the notes after them."], "sort": "scission of one of its C–H bonds", "lengths_at_its_top_Å": {"C–H, parting": 1.61}, "bader_charge_of_the_gas's_atoms_at_its_end_e": -0.65, "barrier_eV": {"r²SCAN+rVV10": 1.07, "rev-vdW-DF2": 1.22, "optB88-vdW": 1.33, "spread": "0.26 eV (24%)"}, "top_eV": {"r²SCAN+rVV10": -0.04, "rev-vdW-DF2": 0.34, "optB88-vdW": 0.17, "spread": "0.38 eV"}, "reaction_energy_eV": {"r²SCAN+rVV10": -1.02, "rev-vdW-DF2": -0.47, "optB88-vdW": -0.62, "spread": "0.55 eV (54%)"}, "vibrations": "calculated and estimated", "log10_prefactor_per_second_at_250_C": 12.4, "notes_on_the_results": {"doubts": ["By r²SCAN+rVV10 at 250 °C its H could return within a second, so its rate holds only if that H is carried off.", "On its path the molecule comes near its periodic image, so the values include that contact."]}}, "log10_rate_of_the_fastest_reaction_per_site_per_second": {"r²SCAN+rVV10": [1.4, 1.3, 1.0], "rev-vdW-DF2": [-2.8, -2.4, -2.1], "optB88-vdW": [-1.5, -0.8, -0.7], "spread": [4.2, 3.7, 3.1]}, "other_reactions": [{"equation": "Ru(EtCp)₂ → Ru(EtCp)* + EtCp*", "doubts": ["Its top is the highest structure on the lowest way through all that DFT's search calculated, and may be no true saddle.", "Some of these results are doubtful; see the notes after them."], "r²SCAN+rVV10": {"reaction_energy_eV": -0.8}, "notes_on_the_results": {"doubts": ["At 250 °C its product mostly falls back.", "On its path the molecule comes near its periodic image, so the values include that contact."]}}]}, "SiOCH": {"cell": "1.45 nm², 109 atoms before the gas, 1×1 k-points and 540 eV", "whole_molecule": {"held_by": "no bond or hydrogen bond, going by distances", "shortest_distances_Å": {"its C to the face's H": 2.1}, "bader_charge_of_the_bound_molecule_e": 0.03, "binding_energy_eV": {"r²SCAN+rVV10": -0.84, "rev-vdW-DF2": -0.77, "optB88-vdW": -1.1, "HSE06-D3(BJ)": -0.97, "ωB97M-V": -0.9, "spread": "0.33 eV (39%)"}, "vibrations": "calculated", "desorption": {"log10_prefactor_per_second_at_250_C": 17.3, "log10_rate_constant_per_second": {"r²SCAN+rVV10": [8.6, 10.3, 11.4], "rev-vdW-DF2": [9.3, 10.9, 11.9], "optB88-vdW": [5.5, 7.8, 9.3], "HSE06-D3(BJ)": [7.0, 9.0, 10.3], "ωB97M-V": [7.8, 9.6, 10.8], "spread": [3.8, 3.1, 2.6]}}}, "fastest_reaction_by_r²SCAN+rVV10_at_250_C": {"equation": "O–H* + Ru(EtCp)₂ → O–Ru(EtCp)* + EtCpH", "doubts": ["Some of these results are doubtful; see the notes after them."], "sort": "exchange of its EtCp with the face's O–H", "lengths_at_its_top_Å": {"O–H, parting": 1.24, "H–C, forming": 1.35, "Ru–O, forming": 2.17}, "barrier_eV": {"r²SCAN+rVV10": 2.02, "rev-vdW-DF2": 1.98, "optB88-vdW": 1.91, "HSE06-D3(BJ)": 2.21, "ωB97M-V": 2.35, "spread": "0.44 eV (22%)"}, "top_eV": {"r²SCAN+rVV10": 1.18, "rev-vdW-DF2": 1.2, "optB88-vdW": 0.81, "HSE06-D3(BJ)": 1.24, "ωB97M-V": 1.44, "spread": "0.63 eV (53%)"}, "reaction_energy_with_the_by_product_in_the_gas_eV": {"r²SCAN+rVV10": 1.98, "rev-vdW-DF2": 1.89, "optB88-vdW": 1.57, "HSE06-D3(BJ)": 1.96, "ωB97M-V": 2.02, "spread": "0.45 eV (23%)"}, "desorption_barrier_of_the_by_product_eV": {"r²SCAN+rVV10": 1.73, "rev-vdW-DF2": 1.62, "optB88-vdW": 1.71, "HSE06-D3(BJ)": 1.57, "ωB97M-V": 1.57, "spread": "0.16 eV (9%)"}, "vibrations": "calculated", "log10_prefactor_per_second_at_250_C": 12.2, "notes_on_the_results": {"doubts": ["A stretch of its way has no located saddle, and a higher one may lie there."]}}, "log10_rate_of_the_fastest_reaction_per_site_per_second": {"r²SCAN+rVV10": [-18.6, -14.5, -11.5], "rev-vdW-DF2": [-17.8, -13.6, -10.9], "optB88-vdW": [-13.9, -10.6, -8.3], "HSE06-D3(BJ)": [-18.7, -14.3, -11.4], "ωB97M-V": [-19.5, -15.1, -12.5], "spread": [5.6, 4.5, 4.2]}}}, "inhibitor_on_the_clean_surfaces": {"Cu(111)": {"cell": "0.88 nm², 64 atoms before the gas, 4×4 k-points and 510 eV", "whole_molecule": {"held_by": "1 bond between its C and the face's Cu", "shortest_distances_Å": {"its C to the face's Cu": 2.31}, "bader_charge_of_the_bound_molecule_e": -0.02, "binding_energy_eV": {"r²SCAN+rVV10": -0.95, "rev-vdW-DF2": -0.65, "optB88-vdW": -0.75, "spread": "0.30 eV (32%)"}, "vibrations": "calculated", "desorption": {"log10_prefactor_per_second_at_250_C": 17.5, "log10_rate_constant_per_second": {"r²SCAN+rVV10": [6.8, 8.9, 10.2], "rev-vdW-DF2": [10.4, 11.8, 12.7], "optB88-vdW": [9.2, 10.8, 11.9], "spread": [3.6, 2.9, 2.5]}}}, "fastest_reaction_by_r²SCAN+rVV10_at_250_C": {"equation": "BuCHCH₂ → C₆H₁₁* + H*, by C–H scission", "doubts": ["Some of these results are doubtful; see the notes after them."], "sort": "scission of one of its C–H bonds", "lengths_at_its_top_Å": {"C–H, parting": 1.63}, "bader_charge_of_the_gas's_atoms_at_its_end_e": -0.58, "barrier_eV": {"r²SCAN+rVV10": 0.9, "rev-vdW-DF2": 0.97, "optB88-vdW": 1.08, "spread": "0.18 eV (20%)"}, "top_eV": {"r²SCAN+rVV10": -0.05, "rev-vdW-DF2": 0.32, "optB88-vdW": 0.33, "spread": "0.38 eV"}, "reaction_energy_eV": {"r²SCAN+rVV10": -0.73, "rev-vdW-DF2": -0.26, "optB88-vdW": -0.25, "spread": "0.48 eV (66%)"}, "vibrations": "calculated", "log10_prefactor_per_second_at_250_C": 12.7, "notes_on_the_results": {"doubts": ["By r²SCAN+rVV10 at 250 °C its H could return within a second, so its rate holds only if that H is carried off.", "Its reaction energy is that of a lower form of the product, to which no way was calculated."]}}, "log10_rate_of_the_fastest_reaction_per_site_per_second": {"r²SCAN+rVV10": [2.4, 2.0, 1.8], "rev-vdW-DF2": [-2.0, -1.5, -1.2], "optB88-vdW": [-2.2, -1.7, -1.3], "spread": [4.6, 3.7, 3.1]}}, "SiOCH": {"cell": "1.45 nm², 109 atoms before the gas, 1×1 k-points and 540 eV", "whole_molecule": {"held_by": "no bond or hydrogen bond, going by distances", "shortest_distances_Å": {"its C to the face's H": 2.2}, "bader_charge_of_the_bound_molecule_e": 0.03, "binding_energy_eV": {"r²SCAN+rVV10": -0.67, "rev-vdW-DF2": -0.63, "optB88-vdW": -0.86, "HSE06-D3(BJ)": -0.76, "ωB97M-V": -0.7, "spread": "0.23 eV (34%)"}, "vibrations": "calculated", "desorption": {"log10_prefactor_per_second_at_250_C": 17.1, "log10_rate_constant_per_second": {"r²SCAN+rVV10": [10.5, 11.7, 12.6], "rev-vdW-DF2": [10.8, 12.0, 12.8], "optB88-vdW": [8.1, 9.9, 11.0], "HSE06-D3(BJ)": [9.3, 10.8, 11.8], "ωB97M-V": [10.0, 11.4, 12.3], "spread": [2.7, 2.1, 1.8]}}}, "fastest_reaction_by_r²SCAN+rVV10_at_250_C": {"equation": "O–H* + BuCHCH₂ → O–(BuCHCH₂·H)*", "sort": "addition of the face's O–H across its C=C bond", "lengths_at_its_top_Å": {"O–H, parting": 1.57, "H–C, forming": 1.19, "C–O, forming": 2.27}, "bader_charge_of_the_gas's_atoms_at_its_end_e": 0.64, "barrier_eV": {"r²SCAN+rVV10": 1.85, "rev-vdW-DF2": 1.76, "optB88-vdW": 1.75, "HSE06-D3(BJ)": 2.0, "ωB97M-V": 2.03, "spread": "0.28 eV (15%)"}, "top_eV": {"r²SCAN+rVV10": 1.18, "rev-vdW-DF2": 1.12, "optB88-vdW": 0.89, "HSE06-D3(BJ)": 1.24, "ωB97M-V": 1.33, "spread": "0.44 eV (37%)"}, "reaction_energy_eV": {"r²SCAN+rVV10": -1.15, "rev-vdW-DF2": -1.04, "optB88-vdW": -1.26, "HSE06-D3(BJ)": -1.22, "ωB97M-V": -1.18, "spread": "0.22 eV (19%)"}, "vibrations": "calculated", "log10_prefactor_per_second_at_250_C": 11.6}, "log10_rate_of_the_fastest_reaction_per_site_per_second": {"r²SCAN+rVV10": [-14.2, -11.5, -9.7], "rev-vdW-DF2": [-13.5, -11.0, -9.2], "optB88-vdW": [-10.7, -8.7, -7.4], "HSE06-D3(BJ)": [-14.8, -12.1, -10.2], "ωB97M-V": [-15.9, -13.0, -10.9], "spread": [5.2, 4.3, 3.5]}, "other_reactions": [{"equation": "BuCHCH₂ → C₆H₁₂(CH₃)*, with what it took from the face in brackets", "r²SCAN+rVV10": {"reaction_energy_eV": -1.14}}]}}, "inhibitor_layers": {"Cu(111)": {"form": "a layer of C₆H₁₁ from BuCHCH₂, held by C–Cu bonds (BuCHCH₂ → C₆H₁₁* + ½ H₂)", "molecules_in_the_cell": 4, "molecules_per_nm2": 2.7, "height_Å": 6.0, "bonds_to_the_face": {"C–Cu": {"for_each_molecule": 2.0, "mean_Å": 2.12}}, "share_of_the_face_hidden_from_above": 0.89, "widest_opening_from_above_Å": 2.5, "widest_opening_with_one_missing_Å": 5.1, "energy_of_adding_the_first_eV": {"rev-vdW-DF2": -0.03, "optB88-vdW": -0.07}, "notes_on_the_results": {"doubts": ["At 200 °C, with the inhibitor at 100 Pa and what it gives off at 0.1 Pa, this layer's free energy is about 1.0 eV a cell above that of the clean face, by r²SCAN+rVV10 and a lone molecule's thermal terms. So it would fill only with more of the inhibitor, or less of that gas."]}}, "SiOCH": {"no_layer": "No layer was built, since by r²SCAN+rVV10 the whole molecule leaves within a second even at 100 °C, and no reaction that was found would leave a lasting product within an hour at 1 kPa and up to 400 °C."}}, "precursor_on_a_full_layer": {"Cu(111)": {"note": "These take the layer as given, though r²SCAN+rVV10 doesn't show it to stay at 350 °C.", "cell": "1.48 nm², with 176 atoms in the slab and its layer, 2×2 k-points and a cutoff of 510 eV", "not_searched": ["No attack on the inhibitor was searched, since none of the usual sorts suits it and this precursor.", "The products of scission of its Ru–EtCp bond didn't keep their bonds as DFT relaxed them."], "whole_molecule": {"held_by": "no bond or hydrogen bond, going by distances", "shortest_distances_Å": {"its C to an inhibitor's H": 2.55}, "height_of_its_Ru_above_the_undisturbed_layer's_highest_heavy_atom_Å": 1.5, "bader_charge_of_the_bound_molecule_e": 0.0, "binding_energy_eV": {"r²SCAN+rVV10": -0.9, "rev-vdW-DF2": -0.77, "optB88-vdW": -1.1, "spread": "0.33 eV (37%)"}, "vibrations": "estimated", "desorption": {"log10_prefactor_per_second_at_250_C": 18.2, "log10_rate_constant_per_second": {"r²SCAN+rVV10": [8.8, 10.7, 11.9], "rev-vdW-DF2": [10.4, 11.9, 12.9], "optB88-vdW": [6.5, 8.8, 10.3], "spread": [3.9, 3.1, 2.6]}}}, "fastest_reaction_by_r²SCAN+rVV10_at_250_C": {"equation": "Ru(EtCp)₂ → C₁₄H₁₇Ru* + H*, by C–H scission", "doubts": ["Some of these results are doubtful; see the notes after them."], "sort": "scission of one of its C–H bonds", "lengths_at_its_top_Å": {"C–H, parting": 1.72}, "barrier_eV": {"r²SCAN+rVV10": 1.62, "rev-vdW-DF2": 1.68, "optB88-vdW": 1.77, "spread": "0.15 eV (9%)"}, "top_eV": {"r²SCAN+rVV10": 0.72, "rev-vdW-DF2": 0.91, "optB88-vdW": 0.67, "spread": "0.24 eV (33%)"}, "reaction_energy_eV": {"r²SCAN+rVV10": -0.03, "rev-vdW-DF2": 0.33, "optB88-vdW": 0.07, "spread": "0.36 eV"}, "vibrations": "estimated", "log10_prefactor_per_second_at_250_C": 13.0, "notes_on_the_results": {"doubts": ["By r²SCAN+rVV10 at 250 °C its H could return within a second, so its rate holds only if that H is carried off.", "Its saddle wasn't followed down to the reactants and the products."]}}, "log10_rate_of_the_fastest_reaction_per_site_per_second": {"r²SCAN+rVV10": [-8.8, -7.4, -6.4], "rev-vdW-DF2": [-11.1, -9.3, -8.0], "optB88-vdW": [-8.3, -7.0, -6.1], "spread": [2.8, 2.3, 1.9]}}}, "precursor_on_a_layer_with_one_molecule_missing": {"Cu(111)": {"note": "These take the layer as given, though r²SCAN+rVV10 doesn't show it to stay at 350 °C.", "cell": "1.48 nm², with 159 atoms in the slab and its layer, 2×2 k-points and a cutoff of 510 eV", "doubts": ["Some of these results are doubtful; see the notes after them."], "not_searched": ["No attack on the inhibitor was searched, since none of the usual sorts suits it and this precursor."], "whole_molecule": {"held_by": "no bond or hydrogen bond, going by distances", "shortest_distances_Å": {"its C to the face's Cu": 2.76}, "height_of_its_Ru_above_the_undisturbed_layer's_highest_heavy_atom_Å": -0.3, "bader_charge_of_the_bound_molecule_e": -0.03, "binding_energy_eV": {"r²SCAN+rVV10": -1.24, "rev-vdW-DF2": -1.04, "optB88-vdW": -1.41, "spread": "0.37 eV (30%)"}, "vibrations": "estimated", "desorption": {"log10_prefactor_per_second_at_250_C": 18.2, "log10_rate_constant_per_second": {"r²SCAN+rVV10": [4.8, 7.4, 9.1], "rev-vdW-DF2": [7.2, 9.3, 10.7], "optB88-vdW": [2.7, 5.7, 7.7], "spread": [4.5, 3.6, 3.0]}}}, "fastest_reaction_by_r²SCAN+rVV10_at_250_C": {"equation": "Ru(EtCp)₂ → C₁₄H₁₇Ru* + H*, by C–H scission", "doubts": ["Some of these results are doubtful; see the notes after them."], "sort": "scission of one of its C–H bonds", "lengths_at_its_top_Å": {"C–H, parting": 1.67}, "barrier_eV": {"r²SCAN+rVV10": 1.34, "rev-vdW-DF2": 1.4, "optB88-vdW": 1.54, "spread": "0.20 eV (15%)"}, "top_eV": {"r²SCAN+rVV10": 0.1, "rev-vdW-DF2": 0.36, "optB88-vdW": 0.12, "spread": "0.26 eV (260%)"}, "reaction_energy_eV": {"r²SCAN+rVV10": -0.93, "rev-vdW-DF2": -0.5, "optB88-vdW": -0.72, "spread": "0.43 eV (46%)"}, "vibrations": "estimated", "log10_prefactor_per_second_at_250_C": 13.7, "notes_on_the_results": {"doubts": ["By r²SCAN+rVV10 at 250 °C its H could return within a second, so its rate holds only if that H is carried off.", "Its saddle wasn't followed down to the reactants and the products."]}}, "log10_rate_of_the_fastest_reaction_per_site_per_second": {"r²SCAN+rVV10": [-0.8, -0.7, -0.7], "rev-vdW-DF2": [-3.9, -3.3, -2.8], "optB88-vdW": [-2.5, -1.0, -0.9], "spread": [3.1, 2.6, 2.1]}, "notes_on_the_results": {"doubts": ["The search moved inhibitors by up to 2.3 Å across the face, and the energies include that. No barrier to those moves was calculated, so the layer may block more than this shows."]}}}, "comparison": {"about": "These are calculated steps on ideal slabs, and no forecast of whether or where a film grows, even where the methods agree. A rule that we built on such steps called 22 of 50 published cases of selective deposition rightly (44%), where always saying “no selectivity” gets 25. What follows comes from the same states as the rates above. The precursor's uptake is how often an empty site gains it for at least a second. Where the bound molecule stays that long, every collision is assumed to count, less any that a calculated saddle before that state turns back. Otherwise it's the collisions times the chance of its likeliest reaction that leaves its central atom there. It has a range where a product can fall back or carry that atom off, or where the whole molecule, if it ignored its neighbours, would fill most sites but leaves within a second, as the further step that uses that state up takes a second or no time. Where r²SCAN+rVV10 has a by-product leave within that second, its calculated exit is the further step, and gives no range. By our own criterion the inhibitor stays where a lone molecule takes the layer's form within 100 s at 100 Pa, and then can't return to the gas within a second. A form that loses an H to a metal, or an acidic one to a bare metallic nitride's N or a metal's adsorbed O (whose hop to the metal is assumed), stays instead unless it's over 0.2 eV uphill in free energy, with that H adsorbed or gone as H₂ at 0.1 Pa, and always where we lack the H's energy. The layer is then taken to be complete, unless heat removes one of its molecules, or takes one over the top of a scission on a metal (other than a β hydrogen's), within a second, which may only thin it, and the precursor then has no rate. Nor has it where a form that wouldn't last crosses such a top, or loses one of two fragments other than H, sooner than it returns to the gas. Otherwise, where no form stays the surface is taken to be clean, though a few molecules may still break there, and where only another form does, whose layer wasn't calculated, the precursor has no rate. A layer is full by our own cut-off on what a further molecule gains, and a missing molecule's site is as it was before the inhibitor came. Further bonds, cross-links and reactions of a molecule's leftover ligands are left out, and only a few sorts of loss were searched. A form that has given off a by-product is assumed not to return, though on a hydroxylated oxide it might, by taking a neighbouring OH's proton.", "the_inhibitor's_fate": {"Cu(111)": {"note": "These leave out its decomposition, which has no calculated rate.", "r²SCAN+rVV10": ["stays only if its by-product can't return", "stays only if its by-product can't return", "doesn't stay"], "rev-vdW-DF2": ["doesn't stay", "doesn't stay", "doesn't stay"], "optB88-vdW": ["doesn't stay", "doesn't stay", "doesn't stay"]}, "SiOCH": {"r²SCAN+rVV10": ["reacts too slowly to stay", "reacts too slowly to stay", "reacts too slowly to stay"], "rev-vdW-DF2": ["reacts too slowly to stay", "reacts too slowly to stay", "reacts too slowly to stay"], "optB88-vdW": ["reacts too slowly to stay", "reacts too slowly to stay", "reacts too slowly to stay"], "HSE06-D3(BJ)": ["reacts too slowly to stay", "reacts too slowly to stay", "reacts too slowly to stay"], "ωB97M-V": ["reacts too slowly to stay", "reacts too slowly to stay", "reacts too slowly to stay"]}}, "log10_of_the_precursor's_uptake_on_Cu(111)_over_that_on_SiOCH": {"without the inhibitor": {"r²SCAN+rVV10": ["16.4 to 22.8", 15.8, 12.6], "rev-vdW-DF2": ["12.1 to 15.0", 11.2, 8.9], "optB88-vdW": ["9.4 to 18.1", 9.8, 7.6], "spread": [7.8, 6.0, 5.0]}}, "at_250_C": {"the inhibitor": "By r²SCAN+rVV10, on Cu(111) the inhibitor stays only if its by-product can't return, and on SiOCH it reacts too slowly to stay. On Cu(111) the layer's form lasts only if the H that it loses is carried off. On Cu(111) the full layer's free energy is about 1.3 eV a cell above that of the clean face, with its by-product at 0.1 Pa, so it may not fill. On Cu(111) no rate is given for the layer's loss by heat or H₂. By rev-vdW-DF2 and optB88-vdW, on Cu(111) it doesn't stay.", "without the inhibitor": "By r²SCAN+rVV10, on Cu(111) the precursor is taken up by reacting (Ru(EtCp)₂ → C₁₄H₁₇Ru* + H*, by C–H scission), at about 10^1 s⁻¹. On Cu(111) that holds only if the H that it loses doesn't return. On SiOCH the precursor is taken up by reacting (O–H* + Ru(EtCp)₂ → O–Ru(EtCp)* + EtCpH), at under 10^-10 s⁻¹. On SiOCH part of that reaction's way has no calculated top, so the rate may be too high. Its calculated uptake is at least tenfold faster on Cu(111) by all 3 methods."}}, "run_times": {"about": "Measured hours of all the calculations that this pair draws on, most of which other records share. A card is a GPU.", "programs": ["dft", "dft", "PET-MAD-S 1.6.0", "simple-dftd3 1.7"], "r²SCAN+rVV10": {"core_hours": 1216.46, "card_hours": 0.04}, "rev-vdW-DF2": {"core_hours": 126.37}, "optB88-vdW": {"core_hours": 130.81}, "HSE06-D3(BJ)": {"core_hours": 16.44, "card_hours": 0.03}, "ωB97M-V": {"core_hours": 36.92, "card_hours": 0.08}, "searches, and other runs": {"core_hours": 343.76, "card_hours": 0.17}}}